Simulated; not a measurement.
{"formula": "AgAuSn6", "space_group": "R-3", "property": "optical response and colour of a metal", "method": {"name": "r²SCAN", "program": "dft", "known_error": "In our tests on 21 metals, its reflectance near 633 nm missed the measured one by 4 percentage points in the median, but by 19 to 28 in copper, TiN and AuAl₂, and in an earlier test by 38 in VN."}, "notes": ["The spectrum is that of independent particles, without local fields or spin–orbit coupling. The free electrons' damping isn't calculated, but taken as 0.1 eV. The transitions between bands are smeared by 0.1 eV, and their lifetimes, which would smooth peaks and dips, are left out.", "A reflectance is a flat surface's at normal incidence, and the colour is that of its mirror reflection in daylight. They and ε are means over polarisations. The film is free-standing and has that mean ε, and the sunlight is AM1.5G. The sphere is far smaller than the wavelength, and a value for a range is a mean over photon energy.", "The lowest plasmon is taken as the first energy at which ε₁ rises through zero with an ε₂ under 2, or under 5 if that zero is sharp. The strongest peak of energy loss can lie far higher. Over 8 eV ε₁ often grazes zero, so the plasmon can be many eV wide, and another zero could have counted. Its energy hasn't been tested against measurement.", "The remaining notes are on the crystal's structure and ground state.", "r²SCAN puts grey tin, the reference for Sn, about 0.1 eV per atom too far below white tin, the metal (against the real difference in Mehl et al., arXiv:2010.07168). So a metal's formation energy can be about 0.1 eV too high for each Sn atom, as our fit to measured intermetallics also finds, with a wide scatter. That changes its energy above the hull only where elemental Sn is a competing phase."], "values": {"unscreened_plasma_energy_of_free_electrons_eV": 6.81, "least_unscreened_plasma_energy_over_polarisations_eV": 6.7, "polarisation_of_plasmon_and_onset": "none, as they are those of the mean ε", "lowest_plasmon_eV": 12.54, "interband_onset_eV": null, "reflectance_percent": {"450 nm": 81, "550 nm": 80, "633 nm": 81, "650 nm": 82}, "permittivity_at_633_nm": {"ε1": -29, "ε2": 23}, "interband_ε2": {"0.5 eV": 168, "0.75 eV": 118, "1 eV": 70, "1.25 eV": 51, "1.5 eV": 38, "2 eV": 21, "3 eV": 8.9, "5 eV": 2.7}, "plasmonic_quality_−ε1/ε2_at_633_nm": 1.3, "colour_CIELAB": {"L*": 92, "a*": 1, "b*": 0, "C*": 1}, "sunlight_absorbed_by_an_opaque_piece_percent": 17, "daylight_through_a_10_nm_film_percent": 14, "width_of_hyperbolic_range_eV": 0.0, "absorption_of_a_small_sphere_in_water_um2_per_um3": {"400 to 700 nm": 7.1, "700 to 1350 nm": 1.7}, "mean_interband_ε2_from_800_to_2500_nm": 84}, "structure": {"cell": {"a": 6.838, "c": 15.097}, "sites": [["Ag", "3a", 0, 0, 0], ["Au", "3b", 0, 0, 0.5], ["Sn", "18f", 0.0037, 0.2721, 0.2499]], "relaxed_in": "r²SCAN", "starting_structure": "a calculated one from the Alexandria database"}, "ground_state": {"method": "r²SCAN", "program": "dft", "energy_above_hull_meV_per_atom": 133, "magnetic_order": "none"}, "notes_on_the_results": {"notes": ["The free electrons' plasma energy is 6.81 eV (6.7 across c and 7.0 along c). With the transitions between bands, the lowest plasmon lies at 12.54 eV, where the mean ε₁ rises through zero and ε₂, with the free electrons' part, is 0.67.", "The mean ε₂ of the transitions between bands is already over 1 at 0.3 eV, the lowest energy that is looked at, so no onset is given. A clear window, in which it stays under 1 just above the plasmon, is looked for only where the plasmon lies under 5 eV.", "At 633 nm, depending on the polarisation, it reflects 83% across c and 78% along c, a contrast of 4 points by the unrounded values.", "The absorption of a small sphere of it in water has no strong, clear peak between 0.5 and 5 eV, but rises to 160 μm² per μm³ by 5 eV. The sphere's plasmon needs ε₁ near −3.5 and a small ε₂.", "The remaining notes are on the crystal's structure and ground state.", "The crystal's relaxation began in space group P-1 with 8 atoms in the primitive cell, and ended within 0.03 Å of the higher symmetry of space group R-3."]}, "run_times": {"this_property": ["r²SCAN single point with independent-particle optics (8 atoms, 7×7×7 k-mesh, 120 bands, k·p interpolation between the k-points): 60 s on 16 vCPUs (AMD EPYC)."]}}